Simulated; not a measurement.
{"formula": "Y4PdAg2Ga", "space_group": "R-3m", "property": "surface energy and work function", "of": {"face": "(0 0 0 1)", "terminations": ["half a plane of Ag, with Y at 0.89 Å beneath it as cut", "half a plane of Ag, with Y at 1.16 Å beneath it as cut"]}, "method": {"name": "r²SCAN on a slab", "program": "dft", "known_error": "In our r²SCAN tests, work functions were 0.2 eV too low on average and up to 0.7 (37 faces of 16 crystals), and five elements' mean surface energies within 21% of measurement; compounds' are untested."}, "notes": ["The surface stress is rough: in our test on one face of a metal, it went from 0.8 to 1.9 N/m with the mesh and the thickness.", "The cut leaves half of one plane on each side, and a face that ends in a whole plane can have very different values.", "The cut breaks 18.0 Y–Ag (3.05 to 3.14 Å), 13.5 Y–Y (3.57 Å), 6.8 Ag–Ga (3.54 Å), 6.8 Pd–Ag (3.62 Å), 4.5 Y–Ga (3.15 Å) and 4.5 Y–Pd (3.04 Å) bonds per nm², for the two new faces together.", "The slab's two sides differ, so its energy and stress are their means, and any pair of numbers is in the order of the terminations.", "The slab is bare and stoichiometric. A learned potential (PET-OMat) chose its cut and starting positions, from which r²SCAN relaxed it, with its middle held. A reconstruction may have been missed, and no other thickness was tried."], "values": {"mean_surface_energy_J_per_m2": 1.2, "work_function_eV": [3.08, 3.07], "mean_tensile_surface_stress_averaged_over_directions_N_per_m": 1.7, "outer_atoms_move_out_from_slab_middle_A": [{"Ag": -0.27}, {"Ag": -0.33}]}, "structure": {"cell": {"a": 5.059, "c": 24.832}, "sites": [["Y", "6c", 0, 0, 0.1224], ["Y", "6c", 0, 0, 0.373], ["Pd", "3a", 0, 0, 0], ["Ag", "6c", 0, 0, 0.2469], ["Ga", "3b", 0, 0, 0.5]], "relaxed_in": "r²SCAN", "starting_structure": "a calculated one from the Alexandria database", "slab": {"atoms": 32, "thickness_A": 16.6, "surface_cell": {"a": 5.06, "b": 8.76, "gamma": 90.0}}}, "ground_state": {"method": "r²SCAN", "program": "dft", "energy_above_hull_meV_per_atom": 23, "magnetic_order": "none"}, "notes_on_the_results": {"notes": ["Another cut of this face gives 1.22 J/m², as the mean of its two sides.", "Another cut of this face gives 1.2 J/m²."]}, "run_times": {"this_property": ["The learned potential PET-OMat, first guess at the structure, which DFT may not use (8 atoms): 9 s on 4 vCPUs (AMD EPYC).", "The learned potential PET-OMat, screening and relaxations of candidate slabs, 3 runs (at most 112 atoms): from 33 s (1 face) to 3.9 min (15 faces) on 16 vCPUs, summing to 5.1 min.", "r²SCAN relaxation in a fixed cell, 6 runs (cell with vacuum): from 25 s (16 atoms, 64 k-points, 5 steps) to 2.5 min (32 atoms, 40 k-points, 5 steps) on 16 vCPUs, summing to 9.2 min.", "r²SCAN single point, 10 runs: from 9 s (16 atoms, 121 k-points, cell with vacuum) to 2.8 min (16 atoms, 704 k-points) on 16 vCPUs, summing to 17 min.", "r²SCAN single point (8 atoms, 968 k-points): 53 s on 4 vCPUs (AMD EPYC).", "Together these used 8.4 vCPU-hours.", "These runs were for 6 cuts of its faces together."]}}